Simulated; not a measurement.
{"host": "amorphous Hf₄₁Si₁₁N₄₈", "what": "The cells of an amorphous conductor, as hosts for diffusing guests.", "lab_check": "Only four hosts' densities were compared with measured ones, and with no pass mark. The main method's was 3% under that of Ta–Si–N (from Pokela et al.'s atomic density, 1991), 7% over that of Ni–P (Ogi et al., 2002), 0.2% under that of CuZr (as quoted in arXiv:2508.11989), and 3% under that of Pd₄Si (as quoted by Rodríguez et al., 2022).", "method": "Plane-wave PAW r²SCAN, with a Gaussian smearing of 0.1 eV. The lattices and values are on a shifted 2×2×2 mesh, and the atoms were last relaxed at the one k-point (¼, ¼, ¼). PBEsol's and RPBE's densities only scale those cells to the same pressure. The states at the Fermi level are a mean over 0.5 eV, of both spins. Neighbours lie within 0.45 Å of the sum of the two covalent radii.", "cells": "3 periodic cells with no surface, chosen from four or five for a low energy and no strong Bragg peak, though so small a cell can be partly ordered or demixed. Learned potentials quenched them from the melt (NEP89, under 1 GPa, at about 600 K/ps; PET-MAD-S 1.6 at about 300 K/ps), with springs to keep hot anions from pairing. The learned PET-MAD-S 1.6 annealed each briefly and kept whichever of 430 or more local disturbances, swaps of unlike atoms among them, lowered it, and r²SCAN relaxed it to about zero stress. Such a glass can still settle further, and a deposited film can be more porous, less pure or crystalline.", "atoms_in_a_cell": {"Hf": 46, "N": 54, "Si": 12}, "in_r²SCAN_without_spin": {"density_g_cm3": 9.89, "one_cell's_rough_bulk_modulus_GPa": 170, "states_at_the_Fermi_level_per_eV_and_atom": 0.15, "mean_Bader_charges_e": {"Hf": 2.19, "N": -1.85, "Si": -0.09}}, "density_g_cm3": {"r²SCAN": 9.89, "PBEsol": 10.03, "RPBE": 9.56}, "neighbours_in_r²SCAN": {"Hf around Hf": {"count": 8.65, "mean_Å": 3.41}, "N around Hf": {"count": 4.78, "mean_Å": 2.21}, "Si around Hf": {"count": 1.33, "mean_Å": 2.9}, "Hf around N": {"count": 4.07, "mean_Å": 2.21}, "Si around N": {"count": 0.24, "mean_Å": 1.78}, "Hf around Si": {"count": 5.11, "mean_Å": 2.9}, "N around Si": {"count": 1.08, "mean_Å": 1.78}, "Si around Si": {"count": 0.83, "mean_Å": 2.43}}, "cells_in_r²SCAN_Å": [{"lattice": [[11.72, 0.053, 0.208], [0.051, 11.385, 0.217], [0.209, 0.217, 11.483]], "atoms": "Hf 11.69 5.82 0.75; Hf 3.24 5.10 7.14; Hf 5.78 4.18 9.53; Hf 1.21 4.71 3.67; Hf 6.24 9.13 0.88; Hf 1.24 10.85 4.67; Hf 9.28 8.05 0.55; Hf 9.45 8.92 9.02; Hf 10.42 10.96 7.15; Hf 1.96 8.12 1.81; Hf 3.19 2.29 9.04; Hf 5.05 6.15 1.37; Hf 1.79 2.23 5.96; Hf 10.23 3.42 2.17; Hf 8.64 11.29 11.25; Hf 3.38 6.69 10.31; Hf 7.77 0.88 6.85; Hf 6.46 0.64 3.96; Hf 11.34 10.18 1.77; Hf 6.58 9.85 8.96; Hf 3.24 8.27 7.53; Hf 3.73 9.73 10.89; Hf 7.46 7.13 3.04; Hf 2.92 3.55 0.57; Hf 1.79 0.49 0.14; Hf 9.88 5.00 5.00; Hf 7.02 7.05 10.39; Hf 0.17 8.05 6.59; Hf 5.08 8.64 4.37; Hf 5.20 1.16 11.40; Hf 0.60 8.87 10.30; Hf 11.84 5.01 7.36; Hf 0.63 3.91 9.95; Hf 4.53 5.45 4.27; Hf 8.85 7.92 5.83; Hf 8.87 5.71 8.19; Hf 10.84 7.40 3.25; Hf 1.35 11.06 7.95; Hf 7.27 3.62 3.27; Hf 3.58 11.00 2.78; Hf 6.07 7.03 6.98; Hf 10.44 1.78 4.97; Hf 5.27 2.91 6.15; Hf 4.16 11.12 6.34; Hf 9.05 3.77 10.83; Hf 3.62 2.63 3.32; N 1.57 6.51 7.12; N 11.30 0.95 8.86; N 11.83 3.97 5.55; N 4.34 6.53 8.23; N 3.15 3.99 5.14; N 6.34 5.39 3.07; N 2.67 9.22 3.54; N 3.60 0.40 10.20; N 4.58 10.36 1.11; N 2.55 8.58 9.46; N 1.58 9.71 0.47; N 11.08 5.21 2.89; N 6.66 0.22 10.03; N 7.74 7.69 8.20; N 8.49 10.60 8.16; N 0.39 0.70 6.08; N 1.18 0.14 2.24; N 8.08 9.25 10.67; N 1.83 2.54 10.73; N 10.95 4.10 11.71; N 6.81 7.88 5.18; N 7.25 7.01 0.87; N 11.49 7.96 1.27; N 3.76 4.67 2.31; N 4.53 3.05 10.68; N 4.50 3.55 7.98; N 5.59 2.61 3.99; N 1.40 6.79 3.42; N 1.56 3.07 2.42; N 5.44 7.93 2.56; N 9.18 3.31 4.08; N 5.67 5.14 5.93; N 4.99 10.70 4.30; N 5.27 5.83 10.84; N 5.83 0.94 6.13; N 9.12 6.70 4.22; N 1.95 5.27 11.01; N 9.60 1.83 6.95; N 7.77 5.06 9.87; N 1.74 3.73 7.99; N 2.92 1.08 7.36; N 2.32 9.87 6.49; N 10.59 10.26 11.10; N 2.83 1.02 4.52; N 8.18 3.35 1.37; N 10.35 6.43 6.74; N 3.71 7.21 5.22; N 3.42 7.41 0.64; N 5.55 8.75 10.41; N 10.49 3.87 8.80; N 5.08 9.37 7.36; N 3.64 1.52 1.53; N 11.51 9.44 8.43; N 8.95 1.86 9.85; Si 0.51 1.69 2.78; Si 10.12 2.17 8.54; Si 11.66 11.60 10.60; Si 2.13 7.88 4.61; Si 8.35 9.81 2.40; Si 10.73 9.54 4.79; Si 7.57 1.58 1.43; Si 10.61 6.75 10.12; Si 8.80 10.99 4.96; Si 7.20 1.80 9.35; Si 7.32 4.52 6.44; Si 9.39 0.52 2.54"}, {"lattice": [[11.882, 0.303, 0.581], [0.307, 11.558, -0.177], [0.591, -0.186, 11.651]], "atoms": "Hf 1.02 3.90 0.03; Hf 11.47 3.07 6.48; Hf 11.02 6.28 11.59; Hf 5.83 2.75 7.42; Hf 1.95 10.16 9.17; Hf 5.83 11.15 2.21; Hf 9.23 4.48 8.11; Hf 7.41 5.06 2.20; Hf 7.82 8.72 3.00; Hf 11.58 11.76 4.18; Hf 8.67 7.89 8.44; Hf 3.12 0.13 5.09; Hf 8.76 2.48 4.92; Hf 2.62 6.70 10.15; Hf 2.50 4.60 4.69; Hf 1.77 9.28 3.76; Hf 2.94 8.00 6.99; Hf 11.44 9.27 1.35; Hf 10.51 8.68 5.40; Hf 1.56 6.64 1.75; Hf 8.66 0.19 2.15; Hf 4.19 3.49 10.16; Hf 3.26 5.02 7.54; Hf 9.60 0.12 10.41; Hf 0.34 3.28 2.93; Hf 3.04 9.66 0.51; Hf 3.79 4.33 1.78; Hf 9.23 8.94 11.45; Hf 5.20 8.64 9.17; Hf 8.41 5.73 5.25; Hf 5.41 0.72 11.10; Hf 10.29 6.60 2.92; Hf 5.56 2.43 4.16; Hf 4.52 7.36 2.98; Hf 11.62 0.76 0.82; Hf 10.08 3.25 11.79; Hf 7.37 11.53 6.29; Hf 7.32 2.93 10.23; Hf 0.82 3.49 8.61; Hf 2.67 1.32 2.00; Hf 5.61 6.38 11.32; Hf 4.29 0.11 8.21; Hf 5.35 9.35 5.26; Hf 11.45 8.66 9.22; Hf 6.28 5.72 8.24; Hf 11.84 6.22 6.64; N 9.49 3.86 6.23; N 2.84 5.60 0.22; N 8.18 6.72 3.32; N 3.33 2.65 0.35; N 5.63 6.37 1.59; N 9.59 1.34 0.55; N 8.03 4.06 3.92; N 5.84 10.61 9.58; N 10.34 6.59 5.03; N 5.23 11.25 6.07; N 12.05 5.27 2.29; N 6.89 1.87 5.73; N 1.01 7.03 11.45; N 8.22 6.15 7.43; N 10.95 9.99 11.09; N 9.96 7.33 10.12; N 9.31 5.31 1.25; N 5.86 4.61 10.43; N 7.57 0.74 10.41; N 5.57 3.59 2.39; N 12.09 10.12 5.70; N 2.02 6.29 6.17; N 7.46 3.46 0.59; N 1.91 11.29 3.24; N 1.55 8.04 8.69; N 10.99 2.22 4.54; N 3.22 9.34 5.16; N 0.64 2.05 1.13; N 11.94 8.25 3.26; N 11.35 4.92 8.08; N 4.11 6.81 8.34; N 4.23 8.01 10.85; N 6.97 1.32 2.66; N 7.25 3.82 8.32; N 4.27 0.88 3.54; N 3.66 9.73 8.18; N 2.45 4.63 9.47; N 10.76 8.05 7.42; N 2.88 8.40 2.10; N 1.86 10.03 11.38; N 9.68 8.11 1.38; N 3.03 5.87 3.11; N 8.67 9.83 9.49; N 7.67 10.25 1.30; N 5.36 1.95 9.38; N 11.85 4.35 11.13; N 2.45 3.15 3.02; N 5.72 9.29 3.20; N 6.78 7.30 9.64; N 9.40 3.16 9.84; N 0.43 4.32 4.70; N 11.14 11.22 2.23; N 4.26 11.30 0.85; N 1.96 3.51 6.74; Si 6.34 2.38 1.37; Si 10.63 2.07 9.00; Si 9.68 0.62 7.39; Si 9.05 10.71 4.44; Si 3.32 2.40 6.56; Si 1.99 1.19 9.62; Si 11.93 10.86 7.33; Si 7.47 11.04 9.01; Si 5.07 4.59 5.66; Si 5.71 6.83 5.55; Si 7.89 8.89 5.79; Si 1.46 0.70 7.31"}, {"lattice": [[11.643, -0.066, 0.039], [-0.066, 11.625, 0.025], [0.04, 0.024, 11.531]], "atoms": "Hf 9.65 3.62 5.24; Hf 3.11 1.61 2.71; Hf 10.29 2.74 10.58; Hf 0.34 9.82 6.88; Hf 1.05 3.96 1.64; Hf 0.34 8.02 1.15; Hf 7.42 4.98 7.47; Hf 4.74 8.43 5.16; Hf 3.60 11.11 8.34; Hf 0.87 5.58 10.30; Hf 10.40 0.73 6.01; Hf 8.47 8.33 1.92; Hf 6.04 2.21 2.44; Hf 10.37 9.41 4.21; Hf 10.05 5.52 0.90; Hf 9.29 2.51 2.04; Hf 7.79 4.91 3.37; Hf 0.43 0.69 1.53; Hf 4.71 0.40 5.07; Hf 9.20 9.94 8.24; Hf 9.40 11.33 11.26; Hf 4.10 4.32 0.98; Hf 4.86 5.65 9.48; Hf 3.69 9.96 2.17; Hf 3.99 3.24 7.21; Hf 7.07 0.61 8.88; Hf 7.75 10.47 5.49; Hf 11.08 6.17 3.84; Hf 0.79 0.33 9.16; Hf 4.59 4.45 4.02; Hf 10.73 6.53 7.11; Hf 2.50 2.73 10.35; Hf 5.77 6.92 2.09; Hf 0.11 3.48 7.65; Hf 1.60 4.35 4.98; Hf 0.40 8.58 9.67; Hf 3.60 7.93 11.21; Hf 6.44 9.73 11.08; Hf 8.09 7.20 5.35; Hf 4.36 0.27 11.26; Hf 6.78 10.78 2.47; Hf 6.10 9.13 7.99; Hf 2.53 6.58 2.85; Hf 7.11 4.84 11.55; Hf 8.56 7.02 9.73; Hf 3.08 8.07 8.01; N 4.48 6.79 3.65; N 2.85 4.37 2.89; N 6.05 4.55 2.17; N 5.38 10.92 9.41; N 0.79 0.34 6.92; N 0.64 2.53 9.47; N 7.90 2.77 3.70; N 1.79 9.85 8.47; N 11.32 4.15 0.07; N 2.79 0.66 9.86; N 7.99 5.12 5.38; N 1.98 11.15 2.45; N 9.81 4.70 2.90; N 4.81 6.19 0.20; N 8.12 9.99 0.74; N 4.66 10.11 4.04; N 7.33 10.75 7.53; N 10.28 1.34 0.62; N 8.76 6.53 7.65; N 7.52 6.98 3.32; N 10.15 7.53 5.23; N 8.18 6.58 0.45; N 6.96 5.58 9.55; N 4.11 9.86 0.05; N 10.46 8.01 2.54; N 0.56 6.06 1.90; N 11.29 4.85 5.71; N 4.70 2.33 4.14; N 2.51 0.61 4.70; N 2.08 7.32 9.89; N 2.47 8.20 1.58; N 9.85 10.24 6.14; N 4.73 7.88 9.33; N 3.64 4.78 5.82; N 8.74 3.75 0.42; N 0.93 9.58 4.77; N 0.10 5.33 8.45; N 8.38 9.73 3.59; N 1.88 2.91 6.55; N 1.94 2.01 0.98; N 11.43 0.18 3.91; N 11.05 6.98 11.04; N 10.74 8.42 8.16; N 4.27 9.52 7.03; N 4.71 0.41 1.95; N 1.42 6.61 4.55; N 3.74 1.02 6.93; N 6.73 0.31 4.34; N 6.00 8.90 1.64; N 7.67 1.02 1.63; N 6.73 8.62 5.99; N 7.69 8.77 9.50; N 2.37 4.56 11.50; N 3.60 3.96 9.02; Si 7.86 1.53 4.98; Si 1.32 11.11 4.03; Si 1.89 8.11 5.36; Si 5.52 2.67 10.87; Si 6.97 0.90 0.03; Si 2.11 1.23 6.26; Si 4.60 6.00 6.76; Si 9.78 0.76 8.79; Si 9.04 2.83 7.87; Si 0.14 10.39 11.39; Si 6.77 2.41 6.90; Si 11.52 2.13 3.79"}], "run_times": ["r²SCAN relaxations of a host's cell, and its pressures in PBEsol and RPBE, in the DFT code, 4 runs (112 atoms): 479 to 673 s each on 16 vCPUs (AMD EPYC).", "a search for open vacancies on the learned potential PET-MAD-S 1.6, 3 runs (112 atoms): 1,250 to 2,186 s each on 8 vCPUs (AMD EPYC, Intel Xeon).", "a search for paths on the learned potential PET-MAD-S 1.6, 3 runs (111 atoms): 2,577 to 4,233 s each on 4 vCPUs (AMD EPYC).", "r²SCAN relaxations and elastic bands in the DFT code, for a hop into a vacancy, 9 runs (111 atoms): 30 to 81 s each on one H200.", "r²SCAN relaxations and elastic bands in the DFT code, for a hop into a vacancy, 3 runs (111 atoms): 38 to 57 s each on one H100.", "searches for lower electronic states, and single points in r²SCAN, PBEsol and RPBE, in the DFT code, 3 runs (112 atoms): 42 to 48 s each on one H100.", "r²SCAN relaxations at two volumes in the DFT code (112 atoms): 13 s on one H200."]}